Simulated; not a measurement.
{"formula": "LaIr2", "space_group": "Fd-3m", "property": "relaxed structure and formation energy", "method": {"name": "r²SCAN", "program": "dft", "known_error": "On alloys and other crystals with few anions or none in our tests, it missed measured formation enthalpies by 0.05 eV per atom and volumes by 1.5% on average. Its competing phases and elements may have used any of our builds. Put on one zero, their energies agreed within 0.13 meV per atom in nine of ten, but about one magnetic run in fifty ended in another state."}, "notes": ["A learned potential took the relaxation's first steps, and DFT finished it. No distortion of lower symmetry was looked for, except any that an order of spins or orbitals brings, so the crystal may be unstable against one.", "The values with spin–orbit coupling rest on a further run, with no atom moved. All the others leave it out.", "The hull is built from a list of measured and predicted phases of these elements, in the same method. Most of those were relaxed by a learned potential and then loosely by DFT, which in a few left the potential's cell as it was.", "In our tests the cohesive energies of 22 transition metals missed by 0.4 eV per atom on average, and a compound carries its elements' errors in proportion.", "The states at the Fermi level are averaged over about 0.1 eV.", "The formation energy is relative to double hcp La and fcc Ir.", "Our list of phases has no other structure of this formula, so none was compared."], "caution": "Some of these results are doubtful; see the notes after them.", "values": {"formation_energy_eV_per_atom": -0.781, "energy_above_hull_meV_per_atom": 0, "cohesive_energy_eV_per_atom": 6.84, "band_gap_eV": 0.0, "states_at_fermi_level_per_eV_per_atom": 0.31, "unenhanced_sommerfeld_coefficient_mJ_per_K2_per_mol_of_atoms": 0.73, "density_g_per_cm3": 15.22, "volume_Å3_per_atom": 19.04, "magnetic_order": "none", "formation_energy_with_spin_orbit_eV_per_atom": -0.775, "band_gap_with_spin_orbit_eV": 0.0, "states_at_fermi_level_with_spin_orbit_per_eV_per_atom": 0.56, "dimensions_of_bonding": 3, "is_polar": false, "nearest_neighbours_Å": {"Ir–Ir": 2.72, "La–Ir": 3.19}, "neighbours": {"La": "12 Ir at 3.19 Å and 4 La at 3.34 Å", "Ir": "6 Ir at 2.72 Å and 6 La at 3.19 Å [icosahedron]"}, "lowest_mixture_of_other_formulas": [{"formula": "La2Ir3", "space_group": "Cmce", "share_of_atoms": 0.556, "formation_energy_eV_per_atom": -0.731, "structure_is_by_analogy": true}, {"formula": "LaIr3", "space_group": "P6_3/mmc", "share_of_atoms": 0.444, "formation_energy_eV_per_atom": -0.584, "structure_is_by_analogy": true}], "energy_above_that_mixture_meV_per_atom": -116}, "measured": ["Measured at an unlisted temperature: a = 7.686 Å (Compton and Matthias, Acta Crystallographica 12, 651, 1959; COD 2310884). The relaxed volume is 0.6% larger.", "Measured: band gap 0 eV (a metal, no gap).", "Measured: volume 18.92 Å³/atom (diffraction)."], "structure": {"origin_choice": 2, "cell": {"a": 7.702}, "sites": [["La", "8a", 0.125, 0.125, 0.125], ["Ir", "16d", 0.5, 0.5, 0.5]], "relaxed_in": "r²SCAN", "before_relaxation": {"source": "a measured one from the Crystallography Open Database", "space_group": "Fd-3m", "origin_choice": 2, "cell": {"a": 7.686}, "sites": [["La", "8a", 0.125, 0.125, 0.125], ["Ir", "16d", 0.5, 0.5, 0.5]]}}, "notes_on_the_results": {"notes": ["The relaxed crystal is itself among the listed phases, one from the Materials Project, and the Materials Project or the COD lists a sample in its space group.", "No lower state came from starting with parallel spins.", "Spin–orbit coupling's change in the states at the Fermi level is so large that it may come from a sharp peak in the density of states, and is then unreliable."]}, "run_times": {"relaxation_and_ground_state": ["r²SCAN single point, 5 runs (6 atoms): from 6 s (7×7×7 k-mesh, light settings) to 10 s (7×7×7 k-mesh, spin-polarised, light settings) on 4 vCPUs (AMD EPYC), summing to 44 s.", "r²SCAN relaxation (6 atoms, 7×7×7 k-mesh, 4 steps): 10 s on 4 vCPUs (AMD EPYC).", "r²SCAN single point with band energies (6 atoms, 7×7×7 k-mesh, bands at 72 k-points): 17 s on 4 vCPUs (AMD EPYC).", "r²SCAN single point with density of states (6 atoms, 6×6×6 k-mesh, 12×12×12 k-mesh for the density of states): 12 s on 4 vCPUs (AMD EPYC).", "r²SCAN+SOC single point with density of states (6 atoms, 6×6×6 k-mesh, 12×12×12 k-mesh for the density of states): 5 s on 16 vCPUs (AMD EPYC).", "Together these used 6.9 vCPU-minutes."]}}